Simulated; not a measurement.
{"formula": "SrLa2SnO6", "space_group": "R3", "property": "elastic stiffness", "method": {"name": "r²SCAN, from the stresses under strains of about 1% with the atoms relaxed, at 0 K", "program": "dft", "known_error": "In our tests of r²SCAN on semiconductors and insulators without moments, the bulk modulus was typically 6% from the measured one (167 crystals), and the shear modulus 4%, mostly too high (57)."}, "notes": ["The constants are the independent ones, in Voigt's notation, with x along a and y in the plane of a and b.", "The first three moduli are a polycrystal's, as Hill's means of Reuss's and Voigt's bounds, and they give the sound speeds and the Debye temperature. The hydrostatic bulk modulus is a single crystal's, in the limit of zero pressure. The minimum conductivity is Cahill's estimate of what vibrations alone would carry in the same solid fully disordered, at high temperature, and isn't the crystal's.", "An elastically stable crystal can still have unstable vibrations.", "The values leave out spin–orbit coupling.", "The remaining notes are on the crystal's structure and ground state.", "The gap in r²SCAN is typically 20 to 30% too narrow, by our tests."], "values": {"bulk_modulus_GPa": 106, "shear_modulus_GPa": 45.9, "young_modulus_GPa": 120, "poisson_ratio": 0.31, "elastically_stable": true, "elastic_constants_GPa": {"C11": 215, "C12": 115, "C13": 70.6, "C33": 104, "C44": 49.0, "C14": -2.2, "C15": 11.6}, "density_g_per_cm3": 6.13, "hydrostatic_bulk_modulus_GPa": 95.1, "bulk_modulus_bounds_GPa": [95.1, 116], "shear_modulus_bounds_GPa": [43.8, 48.1], "universal_anisotropy_index": 0.72, "bulk_over_shear_modulus": 2.3, "young_moduli_along_x_y_z_GPa": [134, 134, 73.4], "linear_compressibilities_along_x_y_z_per_TPa": [1.36, 1.36, 7.8], "longitudinal_sound_speed_km_per_s": 5.22, "transverse_sound_speed_km_per_s": 2.74, "mean_sound_speed_km_per_s": 3.06, "debye_temperature_K": 364, "minimum_lattice_thermal_conductivity_W_per_m_K": 0.95}, "structure": {"cell": {"a": 6.012, "c": 15.074}, "sites": [["Sr", "3a", 0, 0, 0], ["La", "3a", 0, 0, 0.23], ["La", "3a", 0, 0, 0.7304], ["Sn", "3a", 0, 0, 0.5096], ["O", "9b", 0.0113, 0.7377, 0.6], ["O", "9b", 0.0568, 0.3443, 0.1094]], "relaxed_in": "r²SCAN", "starting_structure": "a calculated one from the Alexandria database"}, "ground_state": {"method": "r²SCAN", "program": "dft", "energy_above_hull_meV_per_atom": 75, "magnetic_order": "none"}, "run_times": {"this_property": ["r²SCAN relaxation in a fixed cell for the elastic constants, 5 runs (10 atoms, 5×5×5 k-mesh): from 6 s (1 step) to 26 s (5 steps) on 16 vCPUs (AMD EPYC), summing to 89 s."]}}